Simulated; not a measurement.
{"material": "P6/mmm NbB₂(10-11) on Cmcm ZrSi₂(001)", "family": "joints between two conductors", "design": {"substrate": "ZrSi2", "film": "NbB2", "fit": 1}, "method": "One abrupt interface between two stoichiometric slabs in vacuum, at 0 K, with the film strained to the substrate. Indices are on the axes of each space group's standard setting. Each crystal was relaxed beforehand in r²SCAN+rVV10 in VASP. The learned potential PET-MAD ranked its faces and endings, and with D3 chose the arrangement, and but for magnetic metals and some other magnets set the film's thinning and inner displacements and each slab's far face, which DFT holds as they are. r²SCAN+rVV10 in our DFT code (PAW, 480 eV, dipole correction) relaxed up to 6 Å on each side of the interface, and the same atoms of each slab alone, for up to three pairs of endings. The values are those of the pair with the highest work of separation less the cost of its two cuts, which is the potential's less what the bare slabs gain in DFT.", "check_against_measurements": {"summary": "The works were compared with published values for 30 pairs. The 6 pairs of solid elements, whose values rest on estimated surface energies, were 0.27 J/m² off (root mean square), but the 24 of a metal on a carbide, nitride or boride, mostly measured as liquid drops and then raised by 28% (the median by which the solid metals' calculated surface energies exceed their liquids' measured surface tensions), were 1.3 J/m² too high on average, and their differences hardly beat predicting none (1.15 against 1.26 J/m²). The work functions of 41 faces, nearly all of elements, were 0.31 eV off, and 0.11 eV too low on average. Works between other compounds, and the distance, are unchecked. About a fifth of the library was added after this comparison: most of its magnets, ordered alloys and semimetals, every crystal of over 24 atoms, and those with Pr, Nd or a noble gas.", "properties": {"work of separation": {"bar": "missed, with an error in a change of 1.18 J/m², against a bar of 0.45 and 1.44 for predicting no change", "least_change_taken_as_resolved": "1.45 J/m²"}, "contact potential": {"bar": "missed, with an error in a change of 0.41 eV, against a bar of 0.30 and 0.82 for predicting no change", "least_change_taken_as_resolved": "0.45 eV"}}}, "warnings": ["Nothing tests how far the two crystals would react in time, or whether this interface could be grown. Other faces, endings or oxygen contents can give very different values."], "substrate": {"formula": "ZrSi2", "space_group": "Cmcm", "lattice_lengths_A": [3.682, 14.811, 3.664], "face": "(001)", "cells_in_the_ending": 1, "outer_planes_before_relaxing": "ZrSi₂, ZrSi₂ at 1.8 Å", "on_the_relaxed_bare_face": "each element's outermost atom lies at a depth of 0.0 Å for Si and 0.2 Å for Zr", "bare_work_function_eV": 4.43}, "film": {"formula": "NbB2", "space_group": "P6/mmm", "lattice_lengths_A": [3.098, 3.098, 3.32], "face": "(10-11)", "cells_in_the_ending": 1, "outer_planes_before_relaxing": "B, Nb at 0.3 Å, B at 0.7 Å, B at 2.1 Å", "on_the_relaxed_bare_face": "each element's outermost atom lies at a depth of 0.0 Å for B and 0.4 Å for Nb", "note": "The lattice lengths are the unstrained crystal's, and the bare levels the strained film's.", "bare_work_function_eV": 4.43}, "fit": "8 cells of NbB₂(10-11) on 4 of ZrSi₂(001), with [11-2-3] along [310], in 109.1 Å² and 228 atoms; the film is strained by +2.1% and +1.0% in the plane and −0.3% along its normal", "values": {"work_of_separation_J_per_m2": 2.54, "shortest_distance_across_A": 2.01, "contact_potential_eV": -0.0}, "standard_errors": {}, "definitions": {"work_of_separation_J_per_m2": "The energy to part the interface into two relaxed slabs, with the film still strained.", "shortest_distance_across_A": "The shortest distance between an atom of the substrate and one of the film.", "contact_potential_eV": "The film's work function less the substrate's, on the bare faces that join."}, "search": ["the learned potential PET-MAD, with D3's dispersion, relaxed 32 placings, and has a work of separation of 3.08 J/m² for this one", "ZrSi₂ ends, before relaxing and in one cell of its face, in ZrSi₂, ZrSi₂ at 1.8 Å", "NbB₂ ends, before relaxing and in one cell of its face, in B, Nb at 0.3 Å, B at 0.7 Å, B at 2.1 Å"], "other_endings": [], "bonding": "shortest distance across 2.01 Å (B–Si, the film's atom first); contacts within 1.17 times their covalent radii and 0.7 Å of both atoms' shortest: B–Si 5.5 per nm² at 2.01–2.24 Å, B–Zr 5.5 per nm² at 2.33–2.76 Å, Nb–Si 8.3 per nm² at 2.56–3.01 Å, Nb–Zr 2.8 per nm² at 2.93–3.07 Å", "structure": {"cell_A": [[5.523, 7.406, 0.0], [-9.205, 7.406, 0.0], [0.0, 0.0, 38.4]], "symbols": "Zr Si Si Zr Si Si Zr Si Si Zr Si Si Zr Si Si Zr Si Si Zr Si Si Zr Si Si Zr Si Si Zr Si Si Zr Si Si Zr Si Si Zr Si Si Zr Si Si Zr Si Si Zr Si Si Zr Si Si Zr Si Si Zr Si Si Zr Si Si Zr Si Si Zr Si Si Zr Si Si Zr Si Si Zr Si Si Zr Si Si Zr Si Si Zr Si Si B Nb B B Nb B B Nb B B Nb B B Nb B B Nb B B Nb B B Nb B B Nb B B Nb B B Nb B B Nb B B Nb B B Nb B B Nb B B Nb B B Nb B B Nb B B Nb B B Nb B B Nb B B Nb B B Nb B B Nb B B Nb B B Nb B B Nb B B Nb B B Nb B B Nb B B Nb B B Nb B B Nb B B Nb B B Nb B B Nb B B Nb B B Nb B B Nb B B Nb B B Nb B B Nb B B Nb B B Nb B B Nb B B Nb B B Nb B B Nb B", "substrate_atoms": 84, "positions_from_the_learned_potential_A": [[-1.84, 8.95, 7.43], [-7.36, 6.88, 7.19], [-3.68, 11.03, 7.5], [-3.68, 13.27, 9.11], [-3.68, 8.13, 9.19], [-1.84, 11.11, 9.15], [-1.84, 8.97, 11.03], [-7.36, 6.6, 11.0], [-3.68, 11.12, 11.04], [-3.68, 13.25, 12.84], [-3.68, 8.18, 12.84], [-1.84, 11.11, 12.84], [-1.81, 8.99, 14.67], [-7.35, 6.61, 14.65], [-3.67, 11.11, 14.66], [-3.66, 13.25, 16.45], [-3.6, 8.24, 16.5], [-1.83, 11.17, 16.51], [-1.64, 9.05, 18.32], [-7.24, 6.79, 18.47], [-3.65, 11.09, 18.24], [1.84, 8.95, 7.43], [-3.68, 6.88, 7.19], [0.0, 11.03, 7.5], [-5.52, 5.86, 9.11], [0.0, 8.13, 9.19], [-3.68, 3.7, 9.15], [1.84, 8.97, 11.03], [-3.68, 6.6, 11.0], [0.0, 11.12, 11.04], [-5.52, 5.84, 12.84], [0.0, 8.18, 12.84], [-3.68, 3.7, 12.84], [1.85, 8.95, 14.67], [-3.65, 6.65, 14.69], [0.01, 11.12, 14.68], [-5.49, 5.89, 16.5], [0.03, 8.14, 16.5], [-3.68, 3.66, 16.55], [1.97, 8.66, 18.31], [-3.67, 6.88, 18.42], [-0.02, 11.34, 18.39], [-5.52, 8.95, 7.43], [3.69, 6.88, 7.19], [1.84, 3.62, 7.5], [1.84, 5.86, 9.11], [-7.36, 8.13, 9.19], [-5.52, 11.11, 9.15], [-5.52, 8.97, 11.03], [3.68, 6.6, 11.0], [1.84, 3.71, 11.04], [1.84, 5.84, 12.84], [-7.36, 8.18, 12.84], [-5.52, 11.11, 12.84], [-5.52, 8.97, 14.66], [3.67, 6.57, 14.64], [1.83, 3.69, 14.67], [1.77, 5.81, 16.49], [-7.41, 8.14, 16.45], [-5.52, 11.13, 16.45], [-5.55, 9.0, 18.11], [3.62, 6.26, 18.36], [1.69, 3.66, 18.29], [0.0, 1.54, 7.43], [0.0, 6.88, 7.19], [-1.84, 3.62, 7.5], [-1.84, 5.86, 9.11], [3.68, 8.13, 9.19], [0.0, 3.7, 9.15], [0.0, 1.57, 11.03], [0.0, 6.6, 11.0], [-1.84, 3.71, 11.04], [-1.84, 5.84, 12.84], [3.68, 8.18, 12.84], [-0.0, 3.7, 12.84], [-0.03, 1.56, 14.64], [-0.03, 6.61, 14.68], [-1.87, 3.71, 14.71], [-1.87, 5.85, 16.58], [3.7, 8.02, 16.47], [-0.06, 3.66, 16.55], [-0.03, 1.41, 18.23], [-0.01, 6.71, 18.47], [-1.99, 3.52, 18.32], [0.81, 3.84, 31.21], [2.83, 5.13, 30.83], [-7.09, 10.18, 30.8], [-7.42, 9.1, 29.2], [0.84, 3.95, 28.84], [0.13, 1.6, 28.51], [2.55, 4.21, 27.12], [-7.37, 9.26, 26.77], [0.9, 4.14, 26.43], [0.56, 3.05, 25.04], [2.61, 4.41, 24.69], [-7.31, 9.46, 24.36], [1.35, 5.61, 22.91], [0.64, 3.25, 22.6], [2.68, 4.6, 22.23], [2.36, 3.48, 20.84], [1.45, 5.72, 20.42], [0.68, 3.39, 20.13], [3.57, 7.55, 31.21], [0.07, 1.42, 30.83], [-4.33, 13.88, 30.8], [-4.65, 12.8, 29.2], [3.6, 7.65, 28.84], [2.89, 5.31, 28.51], [-0.21, 0.5, 27.12], [-4.61, 12.96, 26.77], [3.66, 7.85, 26.43], [3.33, 6.75, 25.04], [-0.15, 0.71, 24.69], [-4.55, 13.17, 24.33], [-1.43, 1.89, 22.98], [3.39, 6.98, 22.53], [-0.09, 0.9, 22.26], [5.13, 7.27, 20.76], [-1.41, 2.15, 20.66], [3.47, 7.28, 20.09], [-8.17, 6.62, 31.21], [-6.15, 7.9, 30.83], [-6.86, 5.55, 30.8], [-1.66, 11.88, 29.2], [-8.14, 6.73, 28.84], [-3.33, 11.79, 28.51], [-6.42, 6.98, 27.12], [-1.61, 12.03, 26.77], [-8.08, 6.92, 26.43], [-2.89, 13.23, 25.04], [-6.36, 7.19, 24.71], [-1.55, 12.24, 24.35], [-7.64, 8.37, 22.99], [-2.83, 13.45, 22.61], [-6.3, 7.33, 22.31], [-6.62, 6.23, 20.81], [-7.51, 8.51, 20.65], [-2.77, 13.62, 20.21], [-5.41, 10.32, 31.21], [-3.38, 11.61, 30.83], [-4.1, 9.25, 30.8], [-4.42, 8.18, 29.2], [-5.38, 10.43, 28.84], [-6.09, 8.08, 28.51], [-3.66, 10.69, 27.12], [-4.38, 8.33, 26.77], [-5.32, 10.62, 26.43], [-5.65, 9.53, 25.04], [-3.6, 10.89, 24.71], [-4.32, 8.52, 24.37], [-4.88, 12.09, 22.95], [-5.59, 9.73, 22.67], [-3.56, 11.07, 22.3], [-3.9, 9.96, 20.91], [-4.77, 12.23, 20.54], [-5.53, 9.87, 20.33], [-5.18, 5.69, 31.21], [-3.15, 6.98, 30.83], [-3.87, 4.62, 30.8], [-4.19, 3.55, 29.2], [-5.15, 5.8, 28.84], [-0.34, 10.86, 28.51], [-3.43, 6.06, 27.12], [-4.15, 3.7, 26.77], [-5.09, 5.99, 26.43], [-5.42, 4.9, 25.04], [-3.36, 6.26, 24.7], [-4.08, 3.9, 24.35], [-4.64, 7.42, 23.01], [-5.35, 5.08, 22.63], [-3.32, 6.4, 22.28], [-3.65, 5.33, 20.78], [-4.6, 7.58, 20.68], [-5.31, 5.22, 20.17], [-2.42, 9.4, 31.21], [-0.39, 10.68, 30.83], [-1.11, 8.32, 30.8], [-1.43, 7.25, 29.2], [-2.38, 9.51, 28.84], [-3.1, 7.16, 28.51], [-0.67, 9.76, 27.12], [-1.38, 7.4, 26.77], [-2.32, 9.7, 26.43], [-2.66, 8.6, 25.04], [-0.61, 9.96, 24.7], [-1.31, 7.59, 24.35], [-1.9, 11.15, 22.97], [-2.6, 8.78, 22.67], [-0.57, 10.14, 22.28], [-0.94, 9.05, 20.86], [-1.89, 11.29, 20.6], [-2.6, 8.96, 20.42], [-2.19, 4.77, 31.21], [-0.16, 6.05, 30.83], [-0.88, 3.7, 30.8], [-1.2, 2.62, 29.2], [-2.15, 4.88, 28.84], [-2.87, 2.53, 28.51], [-0.44, 5.13, 27.12], [-1.15, 2.78, 26.77], [-2.09, 5.07, 26.43], [-2.43, 3.97, 25.04], [-0.37, 5.34, 24.68], [-1.09, 2.98, 24.35], [-1.64, 6.51, 22.95], [-2.36, 4.17, 22.62], [-0.3, 5.52, 22.21], [-0.63, 4.45, 20.79], [-1.66, 6.68, 20.56], [-2.29, 4.38, 20.19], [0.57, 8.47, 31.21], [2.6, 9.75, 30.83], [1.88, 7.4, 30.8], [1.56, 6.32, 29.2], [0.61, 8.58, 28.84], [-0.1, 6.23, 28.51], [2.32, 8.83, 27.12], [1.61, 6.48, 26.77], [0.67, 8.77, 26.43], [0.33, 7.67, 25.04], [2.38, 9.03, 24.69], [1.67, 6.69, 24.32], [1.1, 10.22, 22.98], [0.39, 7.87, 22.56], [2.41, 9.22, 22.27], [2.08, 8.17, 20.79], [1.1, 10.41, 20.63], [0.37, 8.08, 20.12]], "relaxed_positions_A": [[-1.84, 8.95, 7.43], [-7.36, 6.88, 7.19], [-3.68, 11.03, 7.5], [-3.68, 13.27, 9.11], [-3.68, 8.13, 9.19], [-1.84, 11.11, 9.15], [-1.84, 8.97, 11.03], [-7.36, 6.6, 11.0], [-3.68, 11.12, 11.04], [-3.68, 13.25, 12.84], [-3.68, 8.18, 12.84], [-1.84, 11.11, 12.84], [-1.81, 8.97, 14.68], [-7.35, 6.62, 14.65], [-3.66, 11.11, 14.67], [-3.67, 13.27, 16.44], [-3.62, 8.22, 16.52], [-1.85, 11.17, 16.53], [-1.65, 9.07, 18.34], [-7.38, 6.8, 18.44], [-3.67, 11.11, 18.29], [1.84, 8.95, 7.43], [-3.68, 6.88, 7.19], [0.0, 11.03, 7.5], [-5.52, 5.86, 9.11], [0.0, 8.13, 9.19], [-3.68, 3.7, 9.15], [1.84, 8.97, 11.03], [-3.68, 6.6, 11.0], [0.0, 11.12, 11.04], [-5.52, 5.84, 12.84], [0.0, 8.18, 12.84], [-3.68, 3.7, 12.84], [1.85, 8.95, 14.67], [-3.66, 6.65, 14.7], [0.0, 11.11, 14.7], [-5.51, 5.88, 16.51], [0.04, 8.15, 16.51], [-3.69, 3.66, 16.58], [1.97, 8.68, 18.32], [-3.75, 6.84, 18.44], [-0.05, 11.32, 18.44], [-5.52, 8.95, 7.43], [3.69, 6.88, 7.19], [1.84, 3.62, 7.5], [1.84, 5.86, 9.11], [-7.36, 8.13, 9.19], [-5.52, 11.11, 9.15], [-5.52, 8.97, 11.03], [3.68, 6.6, 11.0], [1.84, 3.71, 11.04], [1.84, 5.84, 12.84], [-7.36, 8.18, 12.84], [-5.52, 11.11, 12.84], [-5.51, 8.97, 14.66], [3.67, 6.58, 14.65], [1.83, 3.7, 14.68], [1.78, 5.83, 16.52], [-7.4, 8.14, 16.43], [-5.51, 11.12, 16.47], [-5.58, 8.97, 18.14], [3.71, 6.3, 18.36], [1.73, 3.69, 18.29], [0.0, 1.54, 7.43], [0.0, 6.88, 7.19], [-1.84, 3.62, 7.5], [-1.84, 5.86, 9.11], [3.68, 8.13, 9.19], [0.0, 3.7, 9.15], [0.0, 1.57, 11.03], [0.0, 6.6, 11.0], [-1.84, 3.71, 11.04], [-1.84, 5.84, 12.84], [3.68, 8.18, 12.84], [0.0, 3.7, 12.84], [-0.02, 1.56, 14.65], [-0.03, 6.62, 14.69], [-1.87, 3.71, 14.73], [-1.87, 5.87, 16.65], [3.7, 8.02, 16.49], [-0.06, 3.7, 16.56], [0.0, 1.53, 18.19], [0.0, 6.72, 18.49], [-1.98, 3.53, 18.35], [0.82, 3.86, 31.28], [2.84, 5.14, 30.9], [-7.08, 10.19, 30.87], [-7.4, 9.12, 29.27], [0.85, 3.97, 28.9], [0.14, 1.62, 28.58], [2.57, 4.22, 27.19], [-7.35, 9.27, 26.84], [0.91, 4.16, 26.49], [0.58, 3.06, 25.11], [2.63, 4.4, 24.76], [-7.31, 9.45, 24.42], [1.35, 5.57, 22.98], [0.64, 3.21, 22.67], [2.68, 4.55, 22.3], [2.35, 3.41, 20.9], [1.41, 5.65, 20.51], [0.69, 3.34, 20.15], [3.58, 7.56, 31.28], [0.08, 1.44, 30.9], [-4.31, 13.89, 30.87], [-4.64, 12.82, 29.27], [3.61, 7.67, 28.9], [2.9, 5.32, 28.58], [-0.19, 0.52, 27.19], [-4.59, 12.97, 26.84], [3.67, 7.86, 26.49], [3.34, 6.76, 25.11], [-0.14, 0.69, 24.76], [-4.54, 13.17, 24.4], [-1.42, 1.86, 23.04], [3.39, 6.92, 22.6], [-0.09, 0.86, 22.31], [5.13, 7.18, 20.84], [-1.4, 2.1, 20.7], [3.48, 7.22, 20.13], [-8.15, 6.63, 31.28], [-6.13, 7.92, 30.9], [-6.85, 5.56, 30.87], [-1.65, 11.89, 29.27], [-8.12, 6.74, 28.9], [-3.31, 11.8, 28.58], [-6.41, 7.0, 27.19], [-1.6, 12.05, 26.84], [-8.06, 6.93, 26.49], [-2.87, 13.24, 25.11], [-6.35, 7.17, 24.79], [-1.55, 12.23, 24.42], [-7.63, 8.33, 23.05], [-2.82, 13.41, 22.69], [-6.3, 7.3, 22.36], [-6.61, 6.18, 20.89], [-7.53, 8.42, 20.72], [-2.75, 13.54, 20.27], [-5.39, 10.34, 31.28], [-3.37, 11.62, 30.9], [-4.08, 9.26, 30.87], [-4.41, 8.19, 29.27], [-5.36, 10.45, 28.9], [-6.07, 8.1, 28.58], [-3.65, 10.7, 27.19], [-4.36, 8.35, 26.84], [-5.3, 10.64, 26.49], [-5.63, 9.54, 25.11], [-3.59, 10.88, 24.78], [-4.31, 8.52, 24.43], [-4.88, 12.05, 23.02], [-5.59, 9.69, 22.73], [-3.55, 11.03, 22.36], [-3.9, 9.9, 20.96], [-4.79, 12.15, 20.64], [-5.55, 9.79, 20.41], [-5.16, 5.71, 31.28], [-3.14, 6.99, 30.9], [-3.85, 4.64, 30.87], [-4.18, 3.56, 29.27], [-5.13, 5.82, 28.9], [-0.32, 10.87, 28.58], [-3.42, 6.07, 27.19], [-4.13, 3.72, 26.84], [-5.07, 6.01, 26.49], [-5.4, 4.91, 25.11], [-3.35, 6.25, 24.77], [-4.07, 3.89, 24.42], [-4.64, 7.39, 23.08], [-5.35, 5.05, 22.72], [-3.31, 6.37, 22.34], [-3.65, 5.27, 20.87], [-4.59, 7.53, 20.76], [-5.31, 5.18, 20.26], [-2.4, 9.41, 31.28], [-0.38, 10.69, 30.9], [-1.09, 8.34, 30.87], [-1.42, 7.26, 29.27], [-2.37, 9.52, 28.9], [-3.08, 7.17, 28.58], [-0.65, 9.77, 27.19], [-1.37, 7.42, 26.84], [-2.31, 9.71, 26.49], [-2.64, 8.61, 25.11], [-0.6, 9.94, 24.77], [-1.3, 7.59, 24.41], [-1.89, 11.12, 23.04], [-2.58, 8.74, 22.73], [-0.57, 10.1, 22.34], [-0.93, 9.0, 20.91], [-1.89, 11.26, 20.68], [-2.6, 8.9, 20.47], [-2.17, 4.78, 31.28], [-0.15, 6.07, 30.9], [-0.86, 3.71, 30.87], [-1.19, 2.64, 29.27], [-2.14, 4.89, 28.9], [-2.85, 2.54, 28.58], [-0.42, 5.15, 27.19], [-1.14, 2.79, 26.84], [-2.08, 5.08, 26.49], [-2.41, 3.99, 25.11], [-0.36, 5.32, 24.74], [-1.08, 2.97, 24.4], [-1.64, 6.47, 23.01], [-2.35, 4.12, 22.7], [-0.29, 5.48, 22.26], [-0.63, 4.38, 20.86], [-1.67, 6.62, 20.6], [-2.29, 4.33, 20.26], [0.59, 8.49, 31.28], [2.61, 9.77, 30.9], [1.9, 7.41, 30.87], [1.57, 6.34, 29.27], [0.62, 8.59, 28.9], [-0.09, 6.25, 28.58], [2.34, 8.85, 27.19], [1.62, 6.49, 26.84], [0.68, 8.79, 26.49], [0.35, 7.69, 25.11], [2.39, 9.01, 24.75], [1.69, 6.68, 24.38], [1.1, 10.19, 23.04], [0.4, 7.83, 22.63], [2.42, 9.18, 22.31], [2.1, 8.13, 20.83], [1.09, 10.37, 20.69], [0.39, 8.04, 20.17]], "largest_force_eV_per_A": 0.06}, "run_times": ["structure search with the learned potential PET-MAD and D3 (228 atoms): 365 s on 16 vCPUs (AMD EPYC).", "r²SCAN+rVV10 relaxation of a slab in our DFT code, 3 runs (84 to 228 atoms): 58 to 429 s each on 16 vCPUs (AMD EPYC, Intel Xeon).", "r²SCAN+rVV10 single point of a slab in our DFT code (228 atoms): 342 s on 60 vCPUs (Intel Xeon).", "r²SCAN+rVV10 single point of a slab in our DFT code, 2 runs (84 to 144 atoms): 33 to 169 s each on 16 vCPUs (AMD EPYC)."]}